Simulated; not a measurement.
{"formula": "Y4Mg3Ni2", "space_group": "P2/m", "property": "optical response and colour of a metal", "method": {"name": "r²SCAN", "program": "dft", "known_error": "In our tests on 21 metals, its reflectance near 633 nm missed the measured one by 4 percentage points in the median, but by 19 to 28 in copper, TiN and AuAl₂, and in an earlier test by 38 in VN."}, "notes": ["The spectrum is that of independent particles, without local fields or spin–orbit coupling. The free electrons' damping isn't calculated, but taken as 0.1 eV. The transitions between bands are smeared by 0.1 eV, and their lifetimes, which would smooth peaks and dips, are left out.", "A reflectance is a flat surface's at normal incidence, and the colour is that of its mirror reflection in daylight. They and ε are means over polarisations. The film is free-standing and has that mean ε, and the sunlight is AM1.5G. The sphere is far smaller than the wavelength, and a value for a range is a mean over photon energy.", "The lowest plasmon is taken as the first energy at which ε₁ rises through zero with an ε₂ under 2, or under 5 if that zero is sharp. The strongest peak of energy loss can lie far higher. Over 8 eV ε₁ often grazes zero, so the plasmon can be many eV wide, and another zero could have counted. Its energy hasn't been tested against measurement."], "structure": {"cell": {"a": 7.494, "b": 3.622, "c": 8.4, "beta": 108.3}, "sites": [["Y", "2m", 0.0907, 0, 0.7228], ["Y", "2m", 0.3934, 0, 0.1735], ["Mg", "1b", 0, 0.5, 0], ["Mg", "2n", 0.2954, 0.5, 0.5011], ["Ni", "2n", 0.3452, 0.5, 0.8928]], "relaxed_in": "r²SCAN", "starting_structure": "a calculated one, made by putting other elements into a structure from the Materials Project or the Crystallography Open Database and relaxing it with the learned potential PET-OMat"}, "values": {"unscreened_plasma_energy_of_free_electrons_eV": 2.96, "least_unscreened_plasma_energy_over_polarisations_eV": 2.05, "polarisation_of_plasmon_and_onset": "in the direction in which the crystal conducts best", "lowest_plasmon_eV": 12.2, "interband_onset_eV": null, "reflectance_percent": {"450 nm": 50, "550 nm": 53, "633 nm": 57, "650 nm": 57}, "permittivity_at_633_nm": {"ε1": -4.9, "ε2": 16}, "interband_ε2": {"0.5 eV": 83, "0.75 eV": 50, "1 eV": 28, "1.25 eV": 21, "1.5 eV": 18, "2 eV": 15, "3 eV": 10, "5 eV": 4.8}, "plasmonic_quality_−ε1/ε2_at_633_nm": 0.3, "colour_CIELAB": {"L*": 78, "a*": 2, "b*": 4, "C*": 4}, "sunlight_absorbed_by_an_opaque_piece_percent": 40, "daylight_through_a_10_nm_film_percent": 32, "width_of_hyperbolic_range_eV": 0.0, "absorption_of_a_small_sphere_in_water_um2_per_um3": {"400 to 700 nm": 22, "700 to 1350 nm": 6.8}, "mean_interband_ε2_from_800_to_2500_nm": 36}, "ground_state": {"method": "r²SCAN", "program": "dft", "energy_above_hull_meV_per_atom": 0, "magnetic_order": "none"}, "notes_on_the_results": {"notes": ["The free electrons' plasma energy is 2.96 eV (3.3 along b, 3.3 at 32° from c and 2.0 at 13° from a). The plasmon is given for light polarised in the direction in which the crystal conducts best. With the transitions between bands, the lowest plasmon lies at 12.20 eV, where that polarisation's ε₁ rises through zero and ε₂, with the free electrons' part, is 0.40.", "For light polarised in the direction in which the crystal conducts best, the ε₂ of the transitions between bands is already over 1 at 0.3 eV, the lowest energy that is looked at, so no onset is given. A clear window, in which it stays under 1 just above the plasmon, is looked for only where the plasmon lies under 5 eV.", "The absorption of a small sphere of it in water has no strong, clear peak between 0.5 and 5 eV, but rises to 94 μm² per μm³ by 5 eV. The sphere's plasmon needs ε₁ near −3.5 and a small ε₂.", "From 0.3 eV, the lowest energy that is looked at, to 0.39 eV, ε₁ is negative for one polarisation and positive for another. But to count as hyperbolic it has to be larger in size than ε₂ in both, and no such range is 0.05 eV wide. Within that stretch it comes nearest at 0.30 eV, where ε is −89 + 150i along b and 8.6 + 155i at 16° from a."]}, "run_times": {"this_property": ["r²SCAN single point with independent-particle optics (9 atoms, 270 k-points, 149 bands, k·p interpolation between the k-points): 2.4 min on 4 vCPUs (AMD EPYC)."]}}